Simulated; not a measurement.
{"formula": "Zr2Rh2Sn", "space_group": "P4/mbm", "property": "plasma frequency and Fermi velocity", "method": {"name": "r²SCAN", "program": "The DFT code and BoltzTraP2 26.3.1", "known_error": "In our tests on 28 metals, its plasma frequencies missed the measured ones by 13% in the median and were mostly too high, most of all in the magnets Fe and FeSn, at 1.7 and 2.6 times the measured."}, "notes": ["BoltzTraP2 interpolated the bands from 288 irreducible k-points. The sums over the Fermi surface are at 300 K, without spin–orbit coupling. The plasma frequency is Drude's, unscreened. All electrons are taken to have one mean free path λ, which isn't calculated. Correlations that make electrons heavier are left out."], "structure": {"cell": {"a": 7.537, "c": 3.284}, "sites": [["Zr", "4g", 0.1681, 0.6681, 0], ["Rh", "4h", 0.3694, 0.8694, 0.5], ["Sn", "2b", 0, 0, 0.5]], "relaxed_in": "r²SCAN", "starting_structure": "a calculated one from the Alexandria database"}, "values": {"plasma_frequency_eV": 3.3, "rms_fermi_velocity_1e5_m_per_s": 4.11, "resistivity_times_mean_free_path_1e-16_ohm_m2": 21.7, "lowest_plasma_frequency_eV": 2.65, "highest_plasma_frequency_eV": 4.32, "resistivity_times_mean_free_path_along_best_axis_1e-16_ohm_m2": 15.7, "resistivity_times_mean_free_path_along_worst_axis_1e-16_ohm_m2": 26.9}, "ground_state": {"method": "r²SCAN", "program": "dft", "energy_above_hull_meV_per_atom": 30, "magnetic_order": "none"}, "notes_on_the_results": {"notes": ["The plasma frequency is 2.65 eV in the ab plane and 4.32 along c, with a root mean square of 3.30. On their own k-mesh, these sums have 0.46 states per eV and atom at the Fermi level.", "The resistivity times λ is 26.9 × 10⁻¹⁶ Ω m² in the ab plane and 15.7 along c, with a harmonic mean of 21.7."]}, "run_times": {"this_property": ["r²SCAN single point with band energies (10 atoms, 252 k-points, bands at 54 k-points): 18 s on 4 vCPUs (AMD EPYC).", "r²SCAN single point with band energies, 4 runs (10 atoms, 252 k-points): from 8 s (bands at 126 k-points) to 17 s (bands at 320 k-points) on 16 vCPUs (AMD EPYC), summing to 53 s.", "BoltzTraP2, band interpolation and Boltzmann transport, 3 runs (10 atoms): from 4 s (7 bands, 54 irreducible k-points) to 5 s (8 bands, 126 irreducible k-points) on 4 vCPUs (AMD EPYC), summing to 13 s.", "Together these used 16 vCPU-minutes."]}}